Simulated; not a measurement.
{"formula": "AcBeZrN3", "space_group": "P2_1/m", "property": "relaxed structure and formation energy", "method": {"name": "r²SCAN", "program": "dft", "known_error": "On compounds other than oxides and halides in our tests, it missed measured formation enthalpies by 0.06 eV per atom and volumes by 1.6% on average."}, "notes": ["A learned potential took the relaxation's first steps, and DFT finished it. No distortion of lower symmetry was looked for, except any that an order of spins or orbitals brings, so the crystal may be unstable against one.", "The values with spin–orbit coupling rest on a further run, with no atom moved. All the others leave it out.", "The hull is built from a list of measured and predicted phases of these elements, in the same method. Most of those were relaxed by a learned potential and then loosely by DFT, which in a few left the potential's cell as it was.", "In our tests the cohesive energies of 22 transition metals missed by 0.4 eV per atom on average, and a compound carries its elements' errors in proportion.", "A label such as N1 counts that element's sites, in the structure's order.", "Our list of phases has no other structure of this formula, so none was compared.", "Actinium has no stable isotope, so this crystal is radioactive."], "values": {"formation_energy_eV_per_atom": -1.523, "energy_above_hull_meV_per_atom": 0, "cohesive_energy_eV_per_atom": 6.09, "band_gap_eV": 0.79, "gap_is_direct": false, "least_direct_gap_eV": 0.88, "density_g_per_cm3": 7.47, "volume_Å3_per_atom": 13.69, "magnetic_order": "none", "formation_energy_with_spin_orbit_eV_per_atom": -1.522, "band_gap_with_spin_orbit_eV": 0.8, "least_direct_gap_with_spin_orbit_eV": 0.8, "dimensions_of_bonding": 3, "is_polar": false, "nearest_neighbours_Å": {"Be–N": 1.69, "Zr–N": 2.18, "Ac–N": 2.6}, "neighbours": {"Be": "4 N (1 at 1.69, 1 at 1.70 and 2 at 1.91 Å, the nearest two 119° apart) [BeN₄, with angles of 101, 107, 119 and 122°]", "Ac": "7 N at 2.60 to 2.84 Å, 3 Be (1 at 3.00 and 2 at 3.04 Å), 4 Ac (2 at 3.34 and 2 at 4.11 Å) and 4 Zr (1 at 3.55, 2 at 3.66 and 1 at 3.76 Å) [1 more N at 3.46 Å]", "Zr": "6 N at 2.18 to 2.27 Å, 3 Be (2 at 2.69 and 1 at 3.64 Å), 4 Zr (2 at 3.30 and 2 at 3.34 Å) and 4 Ac (1 at 3.55, 2 at 3.66 and 1 at 3.76 Å) [ZrN₆ octahedron, angles 82 to 102°]", "N1": "3 Zr (1 at 2.24 and 2 at 2.27 Å) and 2 Ac at 2.64 Å", "N2": "1 Be at 1.70 Å, 2 Zr at 2.26 Å and 3 Ac (1 at 2.60 and 2 at 2.84 Å)", "N3": "3 Be (1 at 1.69 and 2 at 1.91 Å), 1 Zr at 2.18 Å and 2 Ac at 2.74 Å"}, "shortest_distances_of_other_pairs_Å": {"Be–Be": 2.3}, "lowest_mixture_of_other_formulas": [{"formula": "AcBeZr2N4", "space_group": "Cmcm", "share_of_atoms": 0.667, "formation_energy_eV_per_atom": -1.694, "structure_is_from": "Alexandria"}, {"formula": "Be3N2", "space_group": "Ia-3", "share_of_atoms": 0.139, "formation_energy_eV_per_atom": -1.219, "structure_is_from": "the Materials Project"}, {"formula": "AcN", "space_group": "P6_3mc", "share_of_atoms": 0.111, "formation_energy_eV_per_atom": -1.291, "structure_is_from": "the Materials Project"}, {"formula": "AcN2", "space_group": "C2/c", "share_of_atoms": 0.083, "formation_energy_eV_per_atom": -0.937, "structure_is_from": "Alexandria"}], "energy_above_that_mixture_meV_per_atom": -3}, "structure": {"cell": {"a": 7.081, "b": 3.336, "c": 7.248, "beta": 106.39}, "sites": [["Be", "2e", 0.1052, 0.25, 0.0749], ["Ac", "2e", 0.7362, 0.25, 0.1997], ["Zr", "2e", 0.6656, 0.25, 0.6659], ["N", "2e", 0.337, 0.25, 0.547], ["N", "2e", 0.3547, 0.25, 0.1304], ["N", "2e", 0.9718, 0.25, 0.8408]], "relaxed_in": "r²SCAN", "before_relaxation": {"source": "a calculated one from the Alexandria database", "space_group": "P2_1/m", "cell": {"a": 7.098, "b": 3.351, "c": 7.269, "beta": 106.05}, "sites": [["Be", "2e", 0.105, 0.25, 0.0758], ["Ac", "2e", 0.7346, 0.25, 0.1979], ["Zr", "2e", 0.666, 0.25, 0.6653], ["N", "2e", 0.3359, 0.25, 0.5497], ["N", "2e", 0.3551, 0.25, 0.1299], ["N", "2e", 0.9733, 0.25, 0.8408]]}}, "notes_on_the_results": {"notes": ["Through its 4 N, Be shares edges with 2 Be, 3 Ac and 2 Zr, and corners with 2 Be (Be–N–Be 122°), 3 Ac and 1 Zr. Through its 7 N, Ac shares faces with 2 Ac, edges with 3 Be, 2 Ac and 4 Zr, and corners with 3 Be and 6 Zr. Through its 6 N, Zr shares edges with 2 Be, 4 Ac and 4 Zr, and corners with 1 Be and 6 Ac.", "The formation energy is relative to hcp Be, fcc Ac, ω-Zr (lower in r²SCAN than its usual form) and N₂ molecules.", "No moments survive from a start with parallel spins.", "The band gap is indirect, from the zone-boundary point k = (0, 0, 0.5) to Γ. The least direct gap lies at Γ. Here k is in the reciprocal axes of the conventional cell.", "At its size, the gap in r²SCAN is typically 20 to 40% too narrow, by our tests, and can be under half the real one."]}, "run_times": {"relaxation_and_ground_state": ["The learned potential PET-MAD, first guess at the structure, which DFT may not use (12 atoms): 18 s on 4 vCPUs (Intel Xeon).", "r²SCAN single point, 4 runs (12 atoms): from 12 s (72 k-points) to 56 s (60 k-points, spin-polarised) on 4 vCPUs (Intel Xeon), summing to 2.6 min.", "r²SCAN relaxation (12 atoms, 112 k-points, 10 steps): 51 s on 16 vCPUs (Intel Xeon).", "r²SCAN single point with band energies (12 atoms, 144 k-points, bands at 191 k-points): 14 s on 16 vCPUs (Intel Xeon).", "r²SCAN single point with band energies (12 atoms, 144 k-points, bands at 10 k-points): 19 s on 4 vCPUs (Intel Xeon).", "r²SCAN+SOC single point with band energies (12 atoms, 72 k-points, bands at 11 k-points): 46 s on 16 vCPUs (Intel Xeon).", "Together these used 43 vCPU-minutes."]}}